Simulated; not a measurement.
{"material": "amorphous SiO₂/largely crystalline HfO₂ with an oxide layer of Ge, at 10.9×10¹⁴ cations/cm²", "family": "thinner and thicker dipole layers between amorphous silica and largely crystalline hafnia", "design": {"dopant": "Ge", "codopant": null, "share": 50, "cations": 12}, "added_cations_1e14_per_cm2": {"Ge": 10.88}, "method": "Learned potentials made this structure. NEP89 quenched the two films, and PET-MAD relaxed them, and then, with every mass set to 25 u, melted the middle of the stack at 5000 K, held it at 3200 K for 4.5 ps, cooled it to 1400 K in 9 ps and then to 100 K, and relaxed it. r²SCAN at 500 eV (PAW, Γ point, dipole correction) then relaxed it for up to 12 steps, towards 0.12 eV/Å. Atoms tagged 0 stayed where the potentials put them, and those tagged 2 moved as one body. The undoped stacks' and crystalline oxides' values were calculated beforehand in the DFT code, with the same PAW files. A threshold shift is the vacuum step of a blank, which is the same stack with a layer of HfO₂, less this stack's. The blank's layer has as many cations as this one. What HSE06 adds to the blank is taken from a blank with eight. No cell was tested for whether bonds still join the silica to the hafnia.", "check_against_measurements": "At this dose the method failed its check. With La, Al and Y, mean shifts from the blank were 0.37 V off, where predicting no shift gives 0.29, though the three came out in the measured order. From the stack with no layer, which wasn't the check's zero, they were 0.20 V off. The measured values were interpolated or scaled from other doses, and the other elements and quantities are unchecked at this one. No measured shift was compared for Ge.", "limits": "There is no silicon channel, gate metal or fixed charge, and the layer was put at the interface by hand. The potentials have no explicit long-range electrostatics. PET-MAD's energies favour large dipoles more than r²SCAN's do, so it probably exaggerates differences between layers. The slab's free faces can set its gap. The melt's height is fixed by an assumed volume for each oxide, which the added thickness mostly repeats.", "note": "This is one small glass. Its step scatters from glass to glass by 0.6 to 1.2 V, depending on the layer, so only the mean of many is a prediction. A state's shares are as the DFT code divides it among the atoms, and another division would give other shares.", "zero_of_the_shifts": "The blank only adds HfO₂ to HfO₂, which should shift nothing, yet its vacuum step lies 0.41 ± 0.05 V from that of the stack with no layer, for an unknown cause. So the zero of these shifts is unsure by about that much, and those from the blank were mostly more negative than the measured ones. This layer's mean shift is negative from the blank and positive from the stack with no layer, so the calculation doesn't show which way it moves a threshold.", "threshold_shift_of_all_cells_V": {"mean": -0.323, "standard_error": 0.074, "cells": 127, "mean_from_the_stack_with_no_layer": 0.088}, "r2SCAN": {"vacuum_step_hafnia_less_silica_eV": -2.208, "slab_gap_eV": 3.669, "highest_filled_state_shares": {"O": 0.95, "Si": 0.0, "Hf": 0.05, "Ge": 0.0}, "lowest_empty_state_shares": {"O": 0.49, "Si": 0.0, "Hf": 0.33, "Ge": 0.18}, "threshold_shift_V": 0.404, "largest_force_left_eV_per_angstrom": 0.09, "dopants": {"Ge": {"effective_coordination_number": 4.25, "oxygen_bond_angstrom": 1.777, "share_of_its_oxygens_on_Si": 0.24, "share_of_its_oxygens_on_Hf": 0.61}}, "Si_O_Si_bridges": 43, "oxygens_on_one_Si": 10, "O_O_bonds": 0}, "structure_from_the_learned_potentials": {"cell_angstrom": [10.5, 10.5, 31.0], "elements": "O O Si O O O O O O Si Si O Si Si Si O O O Si O O O Si O O O Si Si O O Si O O O Si O Si O O Si O O O O O Si O Si O Si Si O O Si Si Si O O O O O Si O O O O Si Si O O O O Hf Hf O Hf O O Hf O Hf O O Hf Hf O Hf O Hf O O O O O O Hf O O O O O Hf O Hf O O Hf Hf O O Hf O O O O O O O O O Hf O O O O Hf O O Hf Hf Hf O O Hf O Hf Hf O O O O O Hf O O O O O O O O Ge Ge O O O Ge O O O Ge O Ge O Ge Ge O O Ge O Ge O O O O Ge O Ge O Ge", "tags": "100001000111110101000100000111101001000111011101100111001001000100101010111212121111222121222211111122111121212122212122121122121111222222221122111111111111111111111111111111111111", "positions_angstrom": [[5.372, 4.518, 10.456], [2.27, 1.735, 8.671], [4.449, 5.534, 6.473], [8.019, 7.15, 5.481], [8.524, 3.012, 6.705], [0.562, 4.741, 10.737], [5.318, 6.712, 5.732], [0.569, 9.319, 8.921], [6.514, 10.289, 7.971], [2.79, 0.722, 9.873], [0.443, 7.556, 12.454], [5.639, 8.627, 9.841], [10.493, 2.659, 12.94], [1.422, 0.047, 12.449], [6.81, 8.898, 8.788], [9.22, 2.963, 13.895], [5.598, 1.404, 6.108], [8.323, 9.05, 9.417], [6.651, 0.181, 6.373], [6.735, 7.722, 7.679], [9.37, 0.597, 8.124], [2.956, 10.439, 13.006], [8.494, 4.187, 7.818], [1.124, 5.967, 8.596], [9.398, 8.479, 7.172], [2.342, 7.92, 7.45], [1.857, 1.486, 7.083], [9.68, 4.002, 10.44], [6.831, 10.466, 14.894], [4.574, 6.841, 11.681], [6.473, 9.038, 15.578], [7.057, 4.287, 8.518], [3.868, 4.395, 12.578], [2.818, 5.676, 6.379], [5.484, 4.293, 8.863], [4.804, 1.314, 16.286], [4.62, 2.615, 6.606], [8.17, 0.663, 5.936], [8.886, 5.684, 7.402], [5.603, 8.052, 11.351], [0.662, 9.144, 12.639], [7.051, 7.366, 11.474], [1.88, 10.378, 6.851], [1.342, 7.164, 11.138], [9.806, 2.741, 11.455], [1.508, 5.876, 10.164], [4.791, 5.529, 8.069], [4.218, 5.296, 11.299], [4.085, 0.978, 10.849], [1.972, 9.331, 8.085], [1.638, 6.504, 7.13], [8.489, 5.058, 10.845], [0.543, 1.167, 13.212], [8.127, 6.252, 11.9], [9.27, 1.555, 6.801], [6.573, 7.714, 6.059], [9.422, 7.168, 12.126], [0.367, 1.914, 6.524], [4.869, 4.063, 5.873], [5.228, 1.352, 13.216], [4.868, 2.918, 8.207], [9.285, 6.987, 6.519], [3.149, 9.836, 9.076], [7.501, 5.481, 13.196], [9.59, 3.572, 8.846], [6.321, 9.27, 5.586], [4.402, 0.282, 12.315], [9.541, 9.507, 8.428], [1.545, 0.533, 10.902], [3.066, 2.214, 6.286], [3.014, 5.37, 10.239], [0.346, 6.641, 6.128], [4.677, 4.415, 21.417], [6.657, 6.909, 19.942], [8.168, 2.824, 20.752], [3.23, 0.7, 23.982], [6.569, 5.356, 21.521], [8.479, 9.792, 23.503], [4.994, 9.426, 21.442], [6.728, 7.387, 25.517], [8.779, 4.671, 21.242], [3.344, 2.737, 14.79], [0.158, 5.702, 21.736], [3.455, 1.512, 20.224], [10.229, 5.948, 23.993], [3.225, 4.573, 25.467], [8.483, 3.283, 25.09], [3.317, 6.649, 17.708], [4.981, 8.534, 25.087], [6.772, 0.402, 21.837], [1.481, 7.064, 23.701], [4.978, 1.818, 23.696], [4.98, 7.066, 23.698], [3.227, 9.824, 25.45], [9.693, 4.847, 19.35], [8.361, 9.539, 21.317], [7.75, 8.734, 19.43], [10.005, 10.164, 17.652], [4.045, 3.923, 17.263], [10.213, 8.524, 21.08], [10.228, 7.386, 25.516], [3.23, 5.947, 23.993], [3.275, 0.454, 21.917], [10.435, 6.816, 19.793], [4.848, 8.954, 15.832], [6.757, 5.829, 18.294], [6.728, 5.95, 23.99], [6.165, 4.353, 17.163], [10.233, 2.133, 25.51], [2.768, 3.209, 21.176], [8.48, 8.537, 25.088], [5.199, 2.624, 20.793], [8.484, 4.542, 23.51], [1.484, 1.817, 23.691], [1.475, 9.789, 23.503], [0.662, 5.537, 16.521], [6.732, 9.829, 25.459], [8.541, 0.559, 19.878], [4.985, 9.79, 23.504], [10.234, 4.576, 25.468], [1.588, 9.386, 21.403], [3.229, 2.13, 25.517], [6.671, 8.296, 21.633], [0.136, 2.171, 19.071], [4.975, 4.54, 23.511], [4.979, 3.283, 25.092], [1.792, 7.776, 19.842], [6.73, 4.576, 25.461], [1.167, 0.72, 17.968], [6.689, 1.583, 19.857], [0.185, 3.997, 17.754], [3.003, 5.538, 21.901], [8.478, 7.066, 23.699], [10.231, 0.698, 23.983], [6.729, 2.136, 25.512], [1.48, 8.533, 25.088], [6.729, 0.701, 23.985], [3.232, 7.384, 25.519], [10.229, 9.827, 25.458], [8.481, 1.817, 23.697], [7.405, 8.921, 16.888], [9.749, 7.52, 18.111], [1.482, 3.282, 25.089], [1.48, 4.538, 23.508], [5.222, 9.365, 12.237], [10.147, 0.559, 21.816], [4.855, 8.0, 19.731], [0.702, 6.741, 13.821], [5.061, 0.256, 19.848], [1.166, 3.734, 13.243], [2.983, 9.351, 17.992], [8.459, 3.414, 15.341], [2.761, 4.09, 13.892], [2.33, 0.395, 16.118], [8.544, 6.596, 20.635], [8.003, 5.083, 15.814], [1.507, 4.384, 21.661], [1.435, 2.614, 16.857], [2.862, 5.506, 14.884], [6.57, 2.729, 18.279], [5.812, 1.392, 14.872], [1.738, 0.212, 19.891], [8.774, 8.958, 17.969], [1.716, 4.817, 19.129], [3.294, 5.039, 18.406], [3.225, 2.199, 16.499], [6.766, 2.845, 15.299], [2.039, 8.176, 15.627], [6.881, 6.048, 14.726], [10.493, 3.292, 21.522], [3.188, 9.341, 16.228], [9.226, 3.013, 16.809], [6.914, 7.794, 14.616], [5.5, 5.435, 15.52], [4.566, 5.196, 19.608], [9.748, 1.827, 20.586], [3.281, 8.471, 21.761], [1.53, 6.517, 15.347], [3.12, 1.686, 18.291], [3.293, 7.906, 18.934]]}, "structure_after_r2SCAN": {"cell_angstrom": [10.5, 10.5, 31.0], "elements": "O O Si O O O O O O Si Si O Si Si Si O O O Si O O O Si O O O Si Si O O Si O O O Si O Si O O Si O O O O O Si O Si O Si Si O O Si Si Si O O O O O Si O O O O Si Si O O O O Hf Hf O Hf O O Hf O Hf O O Hf Hf O Hf O Hf O O O O O O Hf O O O O O Hf O Hf O O Hf Hf O O Hf O O O O O O O O O Hf O O O O Hf O O Hf Hf Hf O O Hf O Hf Hf O O O O O Hf O O O O O O O O Ge Ge O O O Ge O O O Ge O Ge O Ge Ge O O Ge O Ge O O O O Ge O Ge O Ge", "tags": "100001000111110101000100000111101001000111011101100111001001000100101010111212121111222121222211111122111121212122212122121122121111222222221122111111111111111111111111111111111111", "positions_angstrom": [[5.389, 4.508, 10.45], [2.27, 1.735, 8.671], [4.449, 5.534, 6.473], [8.019, 7.15, 5.481], [8.524, 3.012, 6.705], [0.526, 4.756, 10.749], [5.318, 6.712, 5.732], [0.569, 9.319, 8.921], [6.514, 10.289, 7.971], [2.795, 0.719, 9.87], [0.448, 7.508, 12.432], [5.643, 8.605, 9.838], [10.542, 2.602, 12.889], [1.44, -0.002, 12.442], [6.81, 8.898, 8.788], [9.28, 2.951, 13.837], [5.598, 1.404, 6.108], [8.32, 9.05, 9.418], [6.651, 0.181, 6.373], [6.735, 7.722, 7.679], [9.37, 0.597, 8.124], [2.976, 10.407, 12.999], [8.494, 4.187, 7.818], [1.124, 5.967, 8.596], [9.398, 8.479, 7.172], [2.342, 7.92, 7.45], [1.857, 1.486, 7.083], [9.675, 3.973, 10.435], [6.901, 10.392, 14.839], [4.533, 6.812, 11.641], [6.54, 8.972, 15.53], [7.057, 4.287, 8.518], [3.934, 4.333, 12.558], [2.818, 5.676, 6.379], [5.484, 4.293, 8.863], [4.885, 1.248, 16.234], [4.62, 2.615, 6.606], [8.17, 0.663, 5.936], [8.886, 5.684, 7.402], [5.587, 8.008, 11.335], [0.688, 9.091, 12.64], [7.021, 7.298, 11.478], [1.88, 10.378, 6.851], [1.394, 7.128, 11.148], [9.852, 2.689, 11.41], [1.511, 5.845, 10.159], [4.791, 5.529, 8.069], [4.216, 5.255, 11.281], [4.093, 0.965, 10.844], [1.972, 9.331, 8.085], [1.638, 6.504, 7.13], [8.467, 5.001, 10.836], [0.552, 1.107, 13.208], [8.138, 6.214, 11.874], [9.27, 1.555, 6.801], [6.573, 7.714, 6.059], [9.432, 7.149, 12.041], [0.367, 1.914, 6.524], [4.869, 4.063, 5.873], [5.274, 1.298, 13.182], [4.868, 2.918, 8.207], [9.285, 6.987, 6.519], [3.149, 9.836, 9.076], [7.578, 5.434, 13.192], [9.59, 3.572, 8.846], [6.321, 9.27, 5.586], [4.416, 0.245, 12.292], [9.541, 9.507, 8.428], [1.557, 0.508, 10.902], [3.066, 2.214, 6.286], [2.994, 5.268, 10.241], [0.346, 6.641, 6.128], [4.781, 4.265, 21.342], [6.746, 6.766, 19.873], [8.268, 2.672, 20.686], [3.334, 0.529, 23.904], [6.666, 5.207, 21.452], [8.584, 9.621, 23.425], [5.093, 9.283, 21.356], [6.833, 7.216, 25.438], [8.873, 4.527, 21.161], [3.41, 2.68, 14.75], [0.251, 5.554, 21.661], [3.556, 1.367, 20.146], [10.334, 5.777, 23.915], [3.33, 4.403, 25.388], [8.587, 3.112, 25.011], [3.397, 6.533, 17.637], [5.085, 8.364, 25.009], [6.868, 0.251, 21.763], [1.585, 6.893, 23.622], [5.083, 1.647, 23.618], [5.084, 6.895, 23.62], [3.332, 9.653, 25.372], [9.77, 4.71, 19.274], [8.46, 9.381, 21.24], [7.845, 8.594, 19.368], [10.102, 10.029, 17.59], [4.111, 3.819, 17.224], [10.306, 8.375, 21.01], [10.332, 7.215, 25.438], [3.334, 5.776, 23.915], [3.378, 0.299, 21.837], [10.524, 6.673, 19.702], [4.911, 8.866, 15.748], [6.859, 5.687, 18.234], [6.833, 5.779, 23.912], [6.22, 4.23, 17.111], [10.338, 1.962, 25.431], [2.874, 3.063, 21.103], [8.584, 8.367, 25.01], [5.298, 2.48, 20.712], [8.589, 4.371, 23.432], [1.588, 1.647, 23.613], [1.58, 9.618, 23.424], [0.729, 5.428, 16.478], [6.836, 9.659, 25.381], [8.644, 0.41, 19.81], [5.09, 9.62, 23.426], [10.339, 4.405, 25.389], [1.684, 9.246, 21.318], [3.334, 1.959, 25.438], [6.764, 8.147, 21.564], [0.225, 2.032, 18.997], [5.08, 4.369, 23.432], [5.084, 3.112, 25.013], [1.876, 7.665, 19.752], [6.835, 4.406, 25.383], [1.262, 0.588, 17.893], [6.787, 1.438, 19.776], [0.26, 3.866, 17.687], [3.103, 5.381, 21.828], [8.583, 6.896, 23.62], [10.336, 0.528, 23.905], [6.834, 1.965, 25.434], [1.584, 8.362, 25.009], [6.834, 0.53, 23.906], [3.337, 7.213, 25.441], [10.334, 9.657, 25.38], [8.586, 1.646, 23.618], [7.442, 8.88, 16.866], [9.82, 7.399, 18.039], [1.587, 3.111, 25.011], [1.584, 4.367, 23.43], [5.218, 9.318, 12.229], [10.262, 0.411, 21.743], [4.953, 7.889, 19.63], [0.641, 6.676, 13.806], [5.164, 0.12, 19.761], [1.239, 3.654, 13.176], [3.065, 9.242, 17.905], [8.524, 3.347, 15.292], [2.818, 4.021, 13.85], [2.416, 0.301, 16.039], [8.636, 6.45, 20.556], [8.084, 5.006, 15.784], [1.605, 4.24, 21.571], [1.515, 2.503, 16.801], [2.895, 5.47, 14.793], [6.658, 2.614, 18.23], [5.884, 1.314, 14.818], [1.838, 0.078, 19.814], [8.852, 8.843, 17.894], [1.785, 4.714, 19.092], [3.364, 4.938, 18.364], [3.292, 2.091, 16.436], [6.838, 2.766, 15.251], [2.072, 8.086, 15.576], [6.95, 5.978, 14.719], [10.593, 3.148, 21.448], [3.25, 9.238, 16.135], [9.294, 2.901, 16.746], [7.011, 7.718, 14.603], [5.562, 5.351, 15.491], [4.657, 5.082, 19.55], [9.848, 1.684, 20.516], [3.38, 8.325, 21.666], [1.546, 6.435, 15.287], [3.205, 1.572, 18.227], [3.38, 7.799, 18.849]]}, "run_times": ["melt and quench of 2 cells with the learned potential PET-MAD, 64 runs (180 atoms): 3,212 to 9,440 s each on 4 vCPUs (AMD EPYC, Intel Xeon).", "r²SCAN relaxation, 128 runs (180 atoms): 86 to 940 s each on 16 vCPUs (AMD EPYC, Intel Xeon).", "HSE06 single point, 4 runs (180 atoms): 495 to 1,134 s each on 16 vCPUs (AMD EPYC)."]}